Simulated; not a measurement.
{"material": "amorphous C₅₄B₄₆ at 2.424 g/cm³", "family": "covalent amorphous films", "design": {"base": "B", "second": "C", "second_percent": 54, "third": null, "third_percent": 0, "fourth": null, "fourth_percent": 0, "packing": 82}, "nominal_atomic_percent": {"B": 46.0, "C": 54.0}, "method": "One cell of this glass, which learned potentials quenched from the melt and DFT then relaxed. One cell's values scatter about the glass's. Springs hindered gas molecules from forming while it was hot, and where there is Si they also hinder any O from bonding to C or H. The density is an input. So fast a quench leaves far more dangling bonds than a real film has, and the composition may really crystallise or unmix. VASP then calculated the cells in r²SCAN+rVV10 at one k-point, without spin. A cell counts as relaxed if no force is over 0.15 eV/Å. A learned potential proposes how the ions follow a strain or a field, and directions in which it slides are pinned. That can leave one cell's modulus a fifth too high. The moduli are Voigt's averages, an upper bound. Neighbours are counted within 0.4 Å of the sum of their covalent radii but not across four-membered rings, and their means are over the atoms other than hydrogen. The mean bond length averages each kind of bond's median, and leaves out bonds to hydrogen. The formation energy is from the elements' crystals and molecules, whose runs had their own cutoff and k-meshes, with no correction. The electrons' responses are plain r²SCAN's. The spectrum is of independent electrons on a finer mesh, with the empty bands raised by HSE06's shift. The index is at 633 nm, from ε∞ in a finite field, with that spectrum's dispersion. A defect's absorption can pull a cell's index below √ε∞.", "check_against_measurements": {"summary": "Against measurements on deposited films, at their measured densities, this method's mean error, and its root-mean-square error in a change, were: Young's modulus 15% high and 31% (9 cases, and 4 with no value); index 31% high and 76% (10 cases, and 7 with no value); dielectric constant κ 4% low and 23% (13 cases, and 1 with no value). Over amorphous materials of all sorts, they were 1% high and 2% for 50 bond lengths, and 1% high and 13% for 53 coordination numbers. The index did no better than predicting no change. No formation energy or thermal conductivity was compared.", "properties": {"Young's modulus": {"bar": "missed, with an error in a change of 31%, against a bar of 22% and 143% for predicting no change", "least_change_taken_as_resolved": "37%"}, "dielectric constant κ": {"bar": "missed, with an error in a change of 23%, against a bar of 15% and 40% for predicting no change", "least_change_taken_as_resolved": "27%"}, "mean bond length": {"bar": "missed, with an error in a change of 2.7% among films, against a bar of 2% and 22% for predicting no change", "least_change_taken_as_resolved": "4%"}, "mean coordination number": {"bar": "missed, with an error in a change of 13% (15% among films), against a bar of 10% and 69% for predicting no change", "least_change_taken_as_resolved": "17%"}}, "failed": {"refractive index": "an error in a change of 76%, against a bar of 3.5% and 18% for predicting no change"}}, "atoms_in_the_cell": {"B": 46, "C": 54}, "density_g_per_cm3": 2.424, "youngs_modulus_gpa": 305.6, "mean_coordination": 3.52, "mean_bond_length_angstrom": 1.581, "formation_energy_ev_per_atom": 0.354, "pressure_gpa": -1.909, "bulk_modulus_gpa": 215.834, "shear_modulus_gpa": 120.885, "electronic_dielectric_constant": 10.398, "hse06_gap_between_levels_at_gamma_ev": 0.849, "failures": [], "structure_from_the_learned_potential": {"cubic_cell_side_angstrom": 9.225, "positions_angstrom": {"B": [[6.313, 5.018, 2.231], [3.311, 3.261, 2.13], [7.633, 5.399, 0.327], [1.997, 1.204, 6.222], [3.587, 4.817, 8.506], [4.098, 1.646, 3.194], [0.08, 0.037, 6.668], [6.628, 0.198, 6.243], [1.231, 3.529, 4.658], [5.117, 3.382, 6.588], [2.413, 0.304, 1.341], [6.882, 3.081, 3.971], [5.087, 4.36, 4.451], [5.853, 6.774, 3.739], [4.615, 7.845, 2.394], [5.859, 1.37, 5.119], [3.134, 5.928, 1.715], [7.011, 1.762, 2.173], [3.192, 4.937, 5.612], [0.931, 4.965, 2.806], [1.39, 7.254, 1.675], [8.336, 0.87, 4.459], [9.016, 2.763, 2.586], [5.779, 1.719, 8.059], [8.156, 3.92, 4.85], [7.043, 7.907, 1.046], [9.105, 0.208, 2.1], [6.737, 9.071, 3.276], [2.174, 3.686, 0.884], [8.514, 4.475, 7.525], [3.478, 2.28, 5.086], [0.616, 5.961, 5.173], [4.451, 8.767, 4.748], [2.664, 7.281, 4.088], [0.935, 4.887, 9.105], [7.396, 6.714, 7.866], [0.96, 8.592, 4.56], [7.096, 5.826, 4.636], [0.182, 7.379, 9.186], [2.541, 2.14, 0.974], [7.896, 2.034, 6.832], [0.962, 3.687, 6.508], [2.568, 8.22, 6.65], [5.216, 6.627, 0.037], [8.553, 2.627, 0.183], [5.07, 5.952, 7.025]], "C": [[0.075, 0.413, 8.143], [1.283, 6.369, 0.158], [8.577, 1.583, 8.247], [5.531, 0.225, 8.285], [1.079, 7.1, 4.183], [3.216, 7.189, 2.63], [8.655, 3.373, 6.315], [2.388, 4.591, 2.177], [2.904, 1.396, 8.927], [4.169, 6.224, 5.734], [2.381, 1.83, 7.625], [5.726, 3.81, 3.141], [4.82, 2.836, 2.402], [7.126, 6.087, 3.06], [8.225, 6.997, 2.715], [6.176, 2.155, 6.58], [4.995, 4.461, 7.714], [6.993, 1.413, 3.808], [5.76, 2.707, 0.045], [5.366, 5.826, 4.821], [0.436, 0.554, 3.596], [0.92, 8.728, 8.903], [1.047, 8.803, 1.214], [1.907, 3.123, 7.596], [8.188, 5.825, 6.922], [2.686, 1.351, 2.537], [8.666, 4.245, 9.115], [0.468, 6.553, 2.791], [5.596, 4.116, 9.008], [3.322, 0.009, 0.058], [5.402, 8.006, 1.029], [1.618, 4.813, 5.558], [8.465, 1.867, 1.599], [5.863, 7.066, 7.718], [7.856, 8.398, 2.392], [3.689, 6.131, 0.139], [2.434, 8.257, 8.374], [1.429, 8.992, 5.974], [6.07, 5.202, 0.648], [8.288, 5.785, 5.484], [4.782, 8.93, 0.161], [2.537, 6.895, 8.949], [5.487, 8.271, 3.68], [5.937, 8.527, 7.354], [3.536, 7.637, 5.481], [0.134, 3.799, 3.558], [1.651, 1.331, 3.627], [4.084, 3.646, 5.426], [2.193, 4.113, 8.59], [5.761, 2.245, 1.4], [7.933, 6.994, 0.109], [4.383, 1.124, 4.665], [8.089, 0.435, 5.883], [1.949, 2.12, 4.842]]}}, "structure_relaxed_by_dft": {"cubic_cell_side_angstrom": 9.225, "positions_angstrom": {"B": [[6.348, 4.994, 2.242], [3.427, 3.553, 2.039], [7.605, 5.41, 0.32], [2.039, 1.198, 6.238], [3.498, 4.796, 8.535], [4.096, 1.596, 3.177], [0.034, 9.177, 6.611], [6.602, 9.117, 6.082], [1.279, 3.5, 4.66], [5.127, 3.442, 6.594], [2.571, 8.925, 1.612], [6.938, 2.994, 4.023], [5.157, 4.34, 4.472], [5.867, 6.781, 3.764], [4.694, 7.906, 2.383], [5.923, 1.313, 5.237], [3.067, 6.108, 1.647], [7.03, 1.799, 2.228], [3.189, 4.948, 5.592], [0.976, 4.992, 2.807], [1.164, 7.261, 1.558], [8.393, 0.707, 4.439], [9.097, 2.781, 2.557], [5.802, 1.72, 8.039], [8.166, 3.95, 4.842], [7.023, 7.897, 1.048], [9.076, 0.225, 2.068], [6.768, 9.074, 3.317], [2.151, 3.647, 0.974], [8.536, 4.552, 7.565], [3.536, 2.311, 5.059], [0.639, 5.973, 5.145], [4.496, 8.8, 4.791], [2.674, 7.38, 4.033], [0.874, 4.897, 9.123], [7.37, 6.689, 7.888], [0.923, 8.621, 4.566], [7.141, 5.781, 4.623], [0.151, 7.477, 0.021], [2.51, 2.074, 1.154], [7.791, 2.338, 6.994], [0.975, 3.714, 6.535], [2.579, 8.247, 6.633], [5.194, 6.61, 0.01], [8.547, 2.619, 0.201], [5.009, 5.943, 7.007]], "C": [[0.014, 0.448, 8.049], [1.246, 6.393, 0.11], [8.54, 1.633, 8.222], [5.496, 0.222, 8.21], [1.106, 7.128, 4.152], [3.226, 7.424, 2.541], [8.663, 3.427, 6.313], [2.443, 4.742, 2.176], [2.837, 1.358, 9.007], [4.135, 6.238, 5.713], [2.443, 1.81, 7.687], [5.823, 3.758, 3.147], [4.792, 2.891, 2.405], [7.129, 6.075, 3.056], [8.214, 7.004, 2.725], [6.182, 2.28, 6.596], [4.897, 4.468, 7.74], [7.055, 1.386, 3.844], [5.72, 2.715, 0.066], [5.36, 5.818, 4.795], [0.469, 0.588, 3.532], [0.922, 8.806, 8.819], [0.933, 8.759, 1.127], [1.892, 3.097, 7.639], [8.218, 5.875, 6.954], [2.721, 1.111, 2.51], [8.64, 4.253, 9.177], [0.453, 6.549, 2.783], [5.541, 4.112, 9.036], [3.29, 9.168, 0.126], [5.448, 8.069, 1.022], [1.638, 4.814, 5.551], [8.455, 1.872, 1.613], [5.822, 7.025, 7.728], [7.848, 8.405, 2.375], [3.657, 6.167, 0.101], [2.406, 8.281, 8.331], [1.451, 9.016, 5.956], [6.012, 5.211, 0.673], [8.312, 5.856, 5.497], [4.778, 8.92, 0.113], [2.495, 6.914, 8.876], [5.508, 8.275, 3.69], [5.9, 8.471, 7.306], [3.541, 7.661, 5.471], [0.207, 3.803, 3.544], [1.71, 1.248, 3.616], [4.1, 3.689, 5.399], [2.123, 4.066, 8.661], [5.751, 2.309, 1.43], [7.904, 7.011, 0.136], [4.445, 1.16, 4.646], [8.077, 9.155, 5.676], [1.996, 2.098, 4.843]]}}, "run_times": ["melt and quenches on learned NEPs in LAMMPS, and an anneal on PET-MAD-S 1.6, 6 runs (100 atoms): 6,981 to 7,140 s each on 4 vCPUs (AMD EPYC).", "r²SCAN+rVV10 relaxation in VASP, 6 runs (100 atoms): 348 to 1,006 s each on 16 vCPUs (AMD EPYC, Intel Xeon).", "r²SCAN response to a field in VASP, 3 runs (100 atoms): 931 to 1,084 s each on 16 vCPUs (AMD EPYC).", "r²SCAN+rVV10 force constants in VASP, 3 runs (100 atoms): 456 to 692 s each on 16 vCPUs (AMD EPYC).", "r²SCAN+rVV10 elastic constants in VASP, 6 runs (100 atoms): 624 to 1,023 s each on 16 vCPUs (AMD EPYC).", "HSE06 levels in VASP, 4 runs (100 atoms): 53 to 88 s each on 16 vCPUs (AMD EPYC, Intel Xeon).", "r²SCAN optical spectrum in VASP, 4 runs (100 atoms): 156 to 233 s each on 16 vCPUs (AMD EPYC, Intel Xeon).", "r²SCAN response to a field in VASP, with no result: 1,385 s on 16 vCPUs (Intel Xeon)."]}